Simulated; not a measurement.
{"formula": "HfMnNi6", "space_group": "P6_3/mmc", "property": "magnetocrystalline anisotropy and orbital moments", "method": {"name": "r²SCAN with spin–orbit coupling, in the projected form, by second variation, summed by tetrahedra", "program": "dft", "known_error": "On 20 ferromagnetic metals in our tests, given their measured structures and orders, it had the measured easy direction for 16 and the anisotropy constant within a factor of two for 10, but another order can reverse its sign. r²SCAN has no unique form for spins that can tilt. On 60 random magnets with small cells, in the DFT code but with smearing, older PAW data and coarser k-meshes, the spin–orbit part in its multicollinear form, which we trust less, differed from the projected form's by a median of 21%, and had the other sign for 6. In the projected form, second variation came within 10% of self-consistent runs for 56 of the 58 of those that had both."}, "notes": ["The anisotropy field is 2K/M, the magnetic hardness is √(K/μ₀M²), and the bound on the energy product is for a coercivity as large as that field.", "With so heavy an element, second variation can be a third off a self-consistent result.", "The anisotropy is for 0 K, and includes the dipolar energy. We haven't tested the orbital moments against measurements.", "An element's sites are numbered as they come in the structure.", "The remaining notes are on the crystal's structure and ground state.", "r²SCAN can give a metal moments that are too large, or that the real one lacks, and can choose the wrong order."], "structure": {"cell": {"a": 5.148, "c": 8.32}, "sites": [["Hf", "2a", 0, 0, 0], ["Mn", "2c", "1/3", "2/3", 0.25], ["Ni", "6g", 0.5, 0, 0], ["Ni", "6h", 0.8224, 0.6448, 0.25]], "relaxed_in": "r²SCAN", "starting_structure": "a calculated one, made by putting other elements into a structure from the Materials Project or the Crystallography Open Database and relaxing it with the learned potential PET-OMat"}, "values": {"anisotropy_constant_MJ_per_m3": 0.17, "anisotropy_energy_meV_per_magnetic_atom": 0.1, "easy_axis": "c", "direction_is_clear_of_the_k_point_error": true, "anisotropy_field_T": 0.65, "magnetic_hardness_parameter": 0.7, "bound_on_the_energy_product_kJ_per_m3": 90, "spin_magnetisation_T": 0.67, "orbital_moments_μB": {"spins along c": {"Hf": -0.008, "Mn": 0.016, "Ni1": 0.019, "Ni2": 0.025}, "spins along a": {"Hf": -0.01, "Mn": 0.016, "Ni1": 0.021, "Ni2": 0.023}}}, "ground_state": {"method": "r²SCAN", "program": "dft", "energy_above_hull_meV_per_atom": 58, "magnetic_order": "ferromagnetic"}, "notes_on_the_results": {"notes": ["Spin–orbit coupling is added to the collinear state by second variation. In r²SCAN the spin moments within atomic spheres are Hf −0.14, Mn 3.67, Ni1 0.37, Ni2 0.44 μB. The magnetic atoms are taken to be those of Mn.", "The easy axis is c. Spins at right angles to it, along a, cost 0.103 meV per magnetic atom more, so K = 0.173 MJ/m³, to within about 0.050 from the k-points and how they are summed.", "In meV per magnetic atom, the energy along a less that along c is made of +0.054 from spin–orbit coupling in second variation with smearing, +0.052 from removing the smearing and −0.002 from the dipolar fields between the atoms (without a sample's shape). Half the change in each element's spin–orbit energy is Hf −0.016, Mn +0.029, Ni +0.034. That splits what two elements cause together equally between them, and would add up to the first part if second order were exact. The shares leave out what removing the smearing adds, so they are at best a rough guide to which element causes the anisotropy.", "Orbital moments are means over a site's atoms, projected on orthogonalised (Löwdin) atomic orbitals, in second variation, and positive where parallel to the atom's spin.", "The dipolar part is summed over the spin density of the run without spin–orbit coupling. It leaves out each atom's field on itself, taking an atom to be all the points that lie nearest to it.", "In its projected form, r²SCAN sees the spin density only along the direction that is being tested, so a tilt of the spins away from that direction has no exchange field.", "The finest k-mesh has 1,960 points. The directions' energies are summed on it by tetrahedra, which have no smearing but converge more slowly with the k-mesh. The density, the spin and orbital moments and the elements' shares have a Gaussian smearing of 0.1 eV. The PAW data and the cutoff, of 528 eV, are the defaults of the DFT code."]}, "run_times": {"this_property": ["r²SCAN single point (16 atoms, 245 k-points, spin-polarised): 33 s on 8 vCPUs (Intel Xeon).", "NumPy and SciPy, dipolar sum over the spin density: 9 s on 8 vCPUs (Intel Xeon).", "r²SCAN single point with force-theorem magnetic anisotropy, continued from the converged state (16 atoms, 245 k-points, 1,960-point k-mesh for the non-self-consistent bands, spin-polarised): 5.8 min on 8 vCPUs (Intel Xeon).", "Together these used 52 vCPU-minutes."]}}